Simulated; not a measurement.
{"formula": "Tl2PbCr2O8", "space_group": "R-3m", "property": "Seebeck coefficient against doping and temperature", "of": {"carriers": "holes"}, "method": {"name": "Boltzmann equation at a constant relaxation time, on HSE06's bands with spin–orbit coupling, as our own script fitted them to its levels and r²SCAN's", "program": "The DFT code and BoltzTraP2 26.3.1", "known_error": "In our only tests with gaps over 1 eV in r²SCAN, on three oxides and TiCoSb, whose gaps reach 2.2 eV, it fell short of all 14 measured coefficients, typically by a third."}, "notes": ["BoltzTraP2 interpolated the bands from 179 k-points that symmetry leaves distinct, and misses further points near the edges by about 1 meV.", "Each mass is that of one parabolic band with as many holes and the same conductivity or Seebeck coefficient.", "The values without an axis are for grains of all orientations side by side.", "While one sign of carrier conducts, the coefficient depends on how the relaxation time changes with energy, and not on its length. The second set of values has scattering in proportion to the density of states, which in doped crystals missed measurements by more, nearly always falling short, and sometimes had the wrong sign.", "Doping only moves the Fermi level in the static crystal's bands, which is crude at 10²¹ per cm³. Phonon drag and polarons are left out, and whether the crystal can be so doped or so heated isn't calculated.", "The remaining notes are on the crystal's structure and ground state.", "The gap in r²SCAN is typically 20 to 30% too narrow, by our tests.", "With spin–orbit coupling a gap in r²SCAN is usually too narrow, so it needn't be nearer the real one than the gap without."], "caution": "Some of these results are doubtful; see the notes after them.", "structure": {"cell": {"a": 5.747, "c": 21.72}, "sites": [["Tl", "6c", 0, 0, 0.2008], ["Pb", "3a", 0, 0, 0], ["Cr", "6c", 0, 0, 0.3959], ["O", "6c", 0, 0, 0.3211], ["O", "18h", 0.1569, 0.8431, 0.5794]], "relaxed_in": "r²SCAN", "starting_structure": "a calculated one from the Materials Cloud three-dimensional crystals database, as copied in the data set Massive Atomic Diversity"}, "values": {"net_doping_per_cm3": [1e+18, 1e+19, 1e+20, 1e+21], "seebeck_coefficient_microvolt_per_K": {"300 K": [709, 511, 314, 132], "600 K": [775, 577, 379, 182], "900 K": [807, 609, 411, 212]}, "seebeck_coefficient_with_scattering_by_density_of_states_microvolt_per_K": {"300 K": [666, 468, 273, 106], "600 K": [754, 556, 358, 170], "900 K": [802, 603, 406, 213]}, "seebeck_coefficient_by_axis_microvolt_per_K": {"a": {"300 K": [706, 508, 311, 129], "600 K": [773, 574, 376, 180], "900 K": [804, 605, 407, 208]}, "c": {"300 K": [733, 535, 337, 146], "600 K": [790, 592, 394, 194], "900 K": [828, 630, 432, 234]}}, "conductivity_over_relaxation_time_1e18_per_ohm_m_s": {"300 K": [0.014, 0.14, 1.4, 13], "600 K": [0.012, 0.12, 1.2, 12], "900 K": [0.011, 0.11, 1.1, 10]}, "conductivity_over_relaxation_time_by_axis_1e18_per_ohm_m_s": {"a": {"300 K": [0.019, 0.19, 1.9, 17], "600 K": [0.016, 0.16, 1.6, 15], "900 K": [0.014, 0.14, 1.4, 13]}, "c": {"300 K": [0.0053, 0.053, 0.53, 5.7], "600 K": [0.0053, 0.053, 0.53, 5.2], "900 K": [0.005, 0.05, 0.5, 4.9]}}, "fermi_level_below_the_valence_band_top_eV": {"300 K": [-0.15, -0.09, -0.03, 0.05], "600 K": [-0.36, -0.24, -0.12, 0.02], "900 K": [-0.58, -0.4, -0.22, -0.02]}, "conductivity_mass_in_electron_masses": {"300 K": [1.9, 2.0, 2.0, 2.1], "600 K": [2.3, 2.3, 2.3, 2.4], "900 K": [2.6, 2.6, 2.6, 2.7]}, "seebeck_mass_in_electron_masses": {"300 K": [5.3, 5.3, 5.3, 5.1], "600 K": [4.4, 4.4, 4.4, 4.1], "900 K": [3.8, 3.8, 3.8, 3.6]}, "highest_power_factor_over_relaxation_time_1e10_W_per_m_K2_s": {"300 K": 24, "600 K": 39, "900 K": 47}, "doping_at_that_power_factor_per_cm3": {"300 K": 7e+20, "600 K": 1e+21, "900 K": 1e+21}, "seebeck_coefficient_at_that_power_factor_microvolt_per_K": {"300 K": 157, "600 K": 182, "900 K": 212}, "gap_of_these_bands_eV": 2.91}, "ground_state": {"method": "r²SCAN", "program": "dft", "energy_above_hull_meV_per_atom": 0, "magnetic_order": "none"}, "notes_on_the_results": {"notes": ["The bands are r²SCAN's, corrected by a fit to HSE06's own levels at 35 k-points. Near the edges the fit misses a point that is left out of it by about 8 meV, on average.", "The bands have a gap of 2.91 eV, against a gap of 2.11 eV in r²SCAN with spin–orbit coupling.", "Within 0.3 eV of their top, the valence bands have maxima at the zone-boundary point k = (0, 0.5, 1) (3 valleys) and at the zone-boundary point k = (0, 0, 1.5) (one valley, 0.17 eV lower). Here k is in the reciprocal axes of the conventional cell. Valleys with a barrier of under 15 meV between them count as one.", "The highest power factor is sought among the dopings of 10¹⁷ to 10²¹ per cm³ that give the coefficient the carriers' own sign, and leave the Fermi level within 0.5 eV of the gap. At 600 and 900 K it is still rising at one of those limits."]}, "run_times": {"this_property": ["r²SCAN+SOC single point with band energies, 6 runs (13 atoms, 50 k-points): from 9 s (bands at 5 k-points) to 31 s (bands at 69 k-points) on 16 vCPUs (Intel Xeon), summing to 1.9 min.", "Gaussian-process model of a hybrid's correction to the bands, 3 runs: 1 s each on 4 vCPUs (Intel Xeon), summing to 3 s.", "HSE06+SOC single point with band energies, 2 runs (13 atoms, 25 k-points, light settings): 2.0 min (bands at 18 k-points) and 3.2 min (bands at 12 k-points) on 16 vCPUs (Intel Xeon).", "BoltzTraP2, band interpolation and Boltzmann transport (13 atoms, 10 bands, 179 irreducible k-points): 5 s on 4 vCPUs (Intel Xeon).", "BoltzTraP2, band interpolation and search for valleys (13 atoms, 10 bands, 179 irreducible k-points): 2 s on 4 vCPUs (Intel Xeon).", "Together these used 1.9 vCPU-hours."]}}